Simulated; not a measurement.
{"formula": "K2OsO2Cl4", "space_group": "I4/mmm", "property": "electric field gradients and quadrupole couplings", "method": {"name": "r²SCAN", "program": "dft", "known_error": "These runs use's own PAW data, which differ from the ground state's."}, "notes": ["The gradients are for atoms at rest. Vzz is the tensor's principal value of largest size. A coupling is the size of eQVzz/h, for the isotope's tabulated quadrupole moment Q (Stone, IAEA, INDC(NDS)-0833, 2021).", "Spin–orbit coupling is left out, which can move the gradients at and beside Os. In our tests it moved some heavy elements' by next to nothing, and Bi's in Bi₂Se₃ by over half.", "We haven't compared a gradient at Os with measurement, so the known error doesn't cover it.", "The remaining notes are on the crystal's structure and ground state.", "The gap in r²SCAN is typically 20 to 30% too narrow, by our tests."], "values": {"sites": {"K": {"Vzz_1e21_V_per_m2": -0.38, "asymmetry": 0.0, "isotope": "39K", "quadrupole_coupling_size_MHz": 0.556, "highest_NQR_line_MHz": 0.278}, "Os": {"Vzz_1e21_V_per_m2": -70.9, "asymmetry": 0.0, "Vzz_axis": "along c (towards a neighbouring O)", "isotope": "189Os", "quadrupole_coupling_size_MHz": 1475, "highest_NQR_line_MHz": 738}, "O": {"Vzz_1e21_V_per_m2": -9.34, "asymmetry": 0.0, "isotope": "17O", "quadrupole_coupling_size_MHz": 5.78, "highest_NQR_line_MHz": 1.73}, "Cl": {"Vzz_1e21_V_per_m2": 20.0, "asymmetry": 0.02, "isotope": "35Cl", "quadrupole_coupling_size_MHz": 39.5, "highest_NQR_line_MHz": 19.8}}}, "structure": {"cell": {"a": 7.043, "c": 8.599}, "sites": [["K", "4d", 0, 0.5, 0.25], ["Os", "2a", 0, 0, 0], ["O", "4e", 0, 0, 0.2016], ["Cl", "8h", 0.2411, 0.2411, 0]], "relaxed_in": "r²SCAN", "starting_structure": "a measured one from the Crystallography Open Database"}, "ground_state": {"method": "r²SCAN", "program": "dft", "energy_above_hull_meV_per_atom": 14, "magnetic_order": "none"}, "notes_on_the_results": {"notes": ["By Löwdin's projections in the DFT code, Os's d orbitals hold 5.97 electrons, and dxy + dx²−y² − (dxz + dyz)/2 − dz² is +0.96, with z along the axis of Vzz. These counts move charge from anions to cations, so they compare only between sites with like neighbours, and to about 0.03 electron. A positive imbalance makes Vzz more positive, but uneven p orbitals, which aren't counted, often outweigh it."]}, "run_times": {"this_property": ["r²SCAN single point with electric field gradients (9 atoms, 192 k-points): 25 s on 4 vCPUs (Intel Xeon).", "r²SCAN single point (9 atoms, 192 k-points): 12 s on 4 vCPUs (AMD EPYC).", "Together these used 2.5 vCPU-minutes."]}}